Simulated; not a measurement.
{"formula": "Fe7Ir", "space_group": "P4/mmm", "property": "magnetic moments under pressure", "method": {"name": "r²SCAN, from cells of slightly less and more volume with the shape and atoms relaxed, at 0 K", "program": "dft", "known_error": "In our tests of r²SCAN on three strongly magnetic metals, the net moment's fall with pressure was within 12% of the measured one in two of them, but three times too small in YFe₂, and in 29 crystals whose d ln m/d ln V was 1 or more, another meta-GGA found no magnetic order in half, and typically differed by a factor of two in the rest."}, "notes": ["The values leave out spin–orbit coupling.", "The remaining notes are on the crystal's structure and ground state.", "The magnetic orders were compared without spin–orbit coupling, which is strong on Ir, and can change which is lowest.", "r²SCAN can give a metal moments that are too large, or that the real one lacks, and can choose the wrong order."], "caution": "Some of these results are doubtful; see the notes after them.", "structure": {"cell": {"a": 4.107, "c": 5.793}, "sites": [["Fe", "1a", 0, 0, 0], ["Fe", "1b", 0, 0, 0.5], ["Fe", "1c", 0.5, 0.5, 0], ["Fe", "4i", 0, 0.5, 0.2444], ["Ir", "1d", 0.5, 0.5, 0.5]], "relaxed_in": "r²SCAN", "starting_structure": "a calculated one from the Open Quantum Materials Database"}, "values": {"log_moment_slope_with_log_volume": 0.6, "hydrostatic_bulk_modulus_GPa": 188}, "ground_state": {"method": "r²SCAN", "program": "dft", "energy_above_hull_meV_per_atom": 0, "magnetic_order": "ferromagnetic"}, "notes_on_the_results": {"notes": ["With 2% less and more volume (steps of 0.02 in ln V), and the shape and atoms relaxed, in the same magnetic order, the pressure changes by +3.91 and −3.62 GPa, which is a bulk modulus of 188 GPa. Each 1% of volume changes a by 0.32% and c by 0.35%.", "The integral of the spin density's size, which is 2.75 μB per atom, changes by −1.25% when squeezed and by +1.14% when stretched, so d ln m/d ln V is 0.60. The net moment changes by −0.209 and +0.186 μB per formula unit.", "Its elastic constants didn't settle whether the structure is mechanically stable, and these results are for it with its symmetry kept."]}, "run_times": {"this_property": ["r²SCAN relaxation in a fixed cell, 5 runs (8 atoms, 864 k-points, spin-polarised): from 11 s (1 step) to 21 s (3 steps) on 16 vCPUs (AMD EPYC), summing to 77 s."]}}